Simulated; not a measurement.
{"formula": "Cm(OH)2Br", "space_group": "P2_1/m", "property": "band gap", "method": {"name": "HSE06, without phonons or spin–orbit coupling, but for the values that name the coupling", "program": "dft", "known_error": "We have no test on such magnets, and in our tests on four magnetic dioxides of actinides HSE06 missed the measured gap by 0.3 eV on average."}, "notes": ["Whether the gap is direct is judged in the zone of the magnetic cell, which is twice as large as the crystal's primitive cell and folds its bands.", "That is with the moments along c, and is only an estimate, since a magnet's band edges may be other states in the two methods.", "The remaining notes are on the crystal's structure and ground state.", "Nearly all the compounds of Cm from which the hull is built are copies of like elements' compounds, so a missing competing phase is likelier than usual.", "r²SCAN can choose the wrong magnetic order, or give one to a crystal that really has none."], "structure": {"cell": {"a": 6.273, "b": 3.889, "c": 7.059, "beta": 111.71}, "sites": [["Cm", "2e", 0.195, 0.25, 0.3761], ["O", "2e", 0.0681, 0.25, 0.6573], ["O", "2e", 0.6038, 0.25, 0.4242], ["H", "2e", 0.1861, 0.25, 0.7925], ["H", "2e", 0.6137, 0.25, 0.2908], ["Br", "2e", 0.7342, 0.25, 0.9398]], "relaxed_in": "r²SCAN", "starting_structure": "a guess, made by putting other elements into another crystal's structure, with its cell estimated from like compounds, by learned potentials and a fit to DFT's volumes"}, "values": {"band_gap_eV": 5.48, "gap_type": "direct", "least_direct_gap_eV": 5.48, "band_gap_with_spin_orbit_eV": 5.09}, "ground_state": {"method": "r²SCAN", "program": "dft", "energy_above_hull_meV_per_atom": 0, "band_gap_eV": 4.14, "band_gap_with_spin_orbit_eV": 3.75, "magnetic_order": "antiferromagnetic"}, "notes_on_the_results": {"notes": ["The gap with spin–orbit coupling is HSE06's, less the 0.39 eV that the coupling takes from the gap in r²SCAN on this structure."]}, "run_times": {"this_property": ["HSE06 single point with band energies (24 atoms, 3×3×3 k-mesh, bands at 8 k-points, spin-polarised): 5.3 min on 16 vCPUs (AMD EPYC)."]}}